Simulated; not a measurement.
{"formula": "MnFe2Co", "space_group": "I4/mmm", "property": "magnetic ground state among collinear orders", "method": {"name": "r²SCAN", "program": "dft", "known_error": "On metals of V to Ni other than oxides and halides in our tests, it told rightly whether a magnet has a net moment or is an antiferromagnet in 82 of 96, made strong magnets' net moments 14% too large on average, and gave moments to 13 of 22 that have no magnetic order. Its competing phases and elements may have used one too. Put on one zero, their energies agreed within 0.13 meV per atom in nine of ten, but about one magnetic run in fifty ended in another state."}, "notes": ["The moments are spins alone, and a site's is that within a sphere whose radius is about 0.4 of its atom's shortest bond.", "Moments that are too large can reverse the polarisation's sign, as they do in iron.", "r²SCAN puts the magnetic metals Cr, Fe and Co too low in energy beside many of their compounds, so one that has been made can seem unstable, most of all where that element is among its competing phases.", "In our tests r²SCAN made most magnetic metals' net moments too large, a few by over half. A weak moment can be several times too large, and even a large one may not be real."], "caution": "Some of these results are doubtful; see the notes after them.", "values": {"magnetic_order": "ferrimagnetic", "kind_of_order_is_decided_in_this_method": true, "net_moment_μB_per_formula_unit": 2.77, "magnetisation_T": 0.69, "site_moments_μB": {"Mn": -3.55, "Fe": 2.65, "Co": 1.41}, "spin_polarisation_at_fermi_level_percent": -34, "list_of_orders": [{"order": "the ground state's order (spins opposed in all of the Co–Mn pairs at 2.54 Å, none of the Fe–Fe pairs at 2.54 Å, all of the Fe–Mn pairs at 2.56 Å and all of the Co–Mn pairs at 3.64 Å)", "energy_meV_per_magnetic_atom": -86}, {"order": "parallel spins (1.9 μB on Co)", "energy_meV_per_magnetic_atom": 0}, {"order": "spins opposed in none of the Co–Mn pairs at 2.54 Å, all of the Fe–Fe pairs at 2.54 Å, half of the Fe–Mn pairs at 2.56 Å and none of the Co–Mn pairs at 3.64 Å", "energy_meV_per_magnetic_atom": 100}, {"order": "Co opposed to Mn and Fe (spins opposed in all of the Co–Mn pairs at 2.54 Å, none of the Fe–Fe pairs at 2.54 Å, none of the Fe–Mn pairs at 2.56 Å and all of the Co–Mn pairs at 3.64 Å)", "energy_meV_per_magnetic_atom": 200}]}, "structure": {"cell": {"a": 3.59, "c": 7.286}, "sites": [["Mn", "2a", 0, 0, 0], ["Fe", "4d", 0, 0.5, 0.25], ["Co", "2b", 0, 0, 0.5]], "relaxed_in": "r²SCAN", "starting_structure": "a calculated one from the Alexandria database"}, "ground_state": {"method": "r²SCAN", "program": "dft", "energy_above_hull_meV_per_atom": 195}, "notes_on_the_results": {"notes": ["By their coarse meshes of k-points, the list's energies can be several meV off.", "The polarisation is averaged over about 0.1 eV, and is negative since it favours the minority spin.", "Spins are opposed in all of the Co–Mn pairs at 2.54 Å and in none of the Fe–Fe pairs at 2.54 Å.", "This is the lowest state found from 20 collinear starts. The list's distances and energies, per Mn or Fe or Co atom, are from rougher runs with fewer k-points, on one structure close to the final one. With the two compared states relaxed and with the full k-points, this state lies 36 meV per Mn or Fe or Co atom below parallel spins. The list leaves out further states, from +119 up."]}}